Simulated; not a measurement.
{"formula": "RhAsS", "space_group": "Pca2_1", "property": "infrared spectrum", "method": {"name": "r²SCAN, from the harmonic vibrations at Γ and the Born charges", "program": "dft", "known_error": "In our tests of r²SCAN on 200 measured infrared and Raman lines of 41 crystals, half of the frequencies were within 1.6% and nine in ten within 7%, soft ones worst, but no intensity was compared with a measurement."}, "notes": ["By symmetry, the optical modes are 9A2, seen in Raman spectra alone; and 8A1 + 8B1 + 8B2, seen in both Raman and infrared spectra.", "Only a few kinds of bond are examined in naming a mode's motion, so it may also stretch others.", "The lines are at their harmonic, transverse frequencies. Stability away from Γ wasn't calculated. Intensities are areas, averaged over directions and for a mole of the formula as it's written. A relative one has the largest as 100, and is null where symmetry forbids the line. Brackets give the direction of the field that is absorbed. Only the main shares of the kinetic energy are given.", "The remaining notes are on the crystal's structure and ground state.", "The gap in r²SCAN is typically 20 to 30% too narrow, by our tests."], "caution": "Some of these results are doubtful; see the notes after them.", "values": {"infrared_active_lines": 24, "strongest_line_cm-1": 254, "its_intensity_km_per_mol": 149, "total_intensity_km_per_mol": 599, "highest_polar_longitudinal_frequency_cm-1": 386, "lines": [{"frequency_cm-1": 146, "symmetry": "A2", "relative_intensity": null, "raman_active": true, "kinetic_energy": "Rh 50%, As 40%"}, {"frequency_cm-1": 146, "symmetry": "A1 (∥ c)", "relative_intensity": 7, "raman_active": true, "kinetic_energy": "Rh 52%, As 39%"}, {"frequency_cm-1": 146, "symmetry": "B2 (∥ b)", "relative_intensity": 5, "raman_active": true, "kinetic_energy": "Rh 52%, As 40%"}, {"frequency_cm-1": 149, "symmetry": "B1 (∥ a)", "relative_intensity": 6, "raman_active": true, "kinetic_energy": "Rh 53%, As 37%"}, {"frequency_cm-1": 161, "symmetry": "A2", "relative_intensity": null, "raman_active": true, "kinetic_energy": "Rh 60%, As 35%"}, {"frequency_cm-1": 163, "symmetry": "A2", "relative_intensity": null, "raman_active": true, "kinetic_energy": "Rh 62%, As 31%"}, {"frequency_cm-1": 210, "symmetry": "B1 (∥ a)", "relative_intensity": 7, "raman_active": true, "kinetic_energy": "Rh 91%"}, {"frequency_cm-1": 211, "symmetry": "B2 (∥ b)", "relative_intensity": 9, "raman_active": true, "kinetic_energy": "Rh 92%"}, {"frequency_cm-1": 213, "symmetry": "A1 (∥ c)", "relative_intensity": 10, "raman_active": true, "kinetic_energy": "Rh 89%"}, {"frequency_cm-1": 221, "symmetry": "A1 (∥ c)", "relative_intensity": 6, "raman_active": true, "kinetic_energy": "As 76%, Rh 21%"}, {"frequency_cm-1": 225, "symmetry": "A2", "relative_intensity": null, "raman_active": true, "kinetic_energy": "Rh 48%, As 48%"}, {"frequency_cm-1": 227, "symmetry": "B2 (∥ b)", "relative_intensity": 12, "raman_active": true, "kinetic_energy": "As 76%, Rh 19%"}, {"frequency_cm-1": 231, "symmetry": "B1 (∥ a)", "relative_intensity": 19, "raman_active": true, "kinetic_energy": "As 69%, Rh 25%"}, {"frequency_cm-1": 246, "symmetry": "A1 (∥ c)", "relative_intensity": 6, "raman_active": true, "kinetic_energy": "As 65%, Rh 28%"}, {"frequency_cm-1": 250, "symmetry": "B2 (∥ b)", "relative_intensity": 0, "raman_active": true, "kinetic_energy": "As 66%, Rh 32%"}, {"frequency_cm-1": 254, "symmetry": "A1 (∥ c)", "relative_intensity": 100, "raman_active": true, "kinetic_energy": "As 61%, Rh 22%, S 17%"}, {"frequency_cm-1": 255, "symmetry": "B1 (∥ a)", "relative_intensity": 52, "raman_active": true, "kinetic_energy": "As 66%, Rh 23%"}, {"frequency_cm-1": 257, "symmetry": "A2", "relative_intensity": null, "raman_active": true, "kinetic_energy": "As 65%, Rh 30%"}, {"frequency_cm-1": 272, "symmetry": "B1 (∥ a)", "relative_intensity": 40, "raman_active": true, "kinetic_energy": "As 69%, Rh 27%"}, {"frequency_cm-1": 278, "symmetry": "A2", "relative_intensity": null, "raman_active": true, "kinetic_energy": "As 65%, Rh 34%"}, {"frequency_cm-1": 294, "symmetry": "B2 (∥ b)", "relative_intensity": 91, "raman_active": true, "kinetic_energy": "As 63%, Rh 34%"}, {"frequency_cm-1": 310, "symmetry": "A1 (∥ c)", "relative_intensity": 2, "raman_active": true, "kinetic_energy": "S 92%", "motion": "stretches Rh–S"}, {"frequency_cm-1": 314, "symmetry": "B2 (∥ b)", "relative_intensity": 3, "raman_active": true, "kinetic_energy": "S 92%", "motion": "stretches Rh–S"}, {"frequency_cm-1": 319, "symmetry": "A2", "relative_intensity": null, "raman_active": true, "kinetic_energy": "S 89%", "motion": "stretches Rh–S"}, {"frequency_cm-1": 325, "symmetry": "A1 (∥ c)", "relative_intensity": 13, "raman_active": true, "kinetic_energy": "S 68%, Rh 29%", "motion": "stretches Rh–S"}, {"frequency_cm-1": 327, "symmetry": "B1 (∥ a)", "relative_intensity": 8, "raman_active": true, "kinetic_energy": "S 78%, Rh 19%", "motion": "stretches Rh–S"}, {"frequency_cm-1": 335, "symmetry": "A2", "relative_intensity": null, "raman_active": true, "kinetic_energy": "S 92%", "motion": "stretches Rh–S"}, {"frequency_cm-1": 339, "symmetry": "B1 (∥ a)", "relative_intensity": 4, "raman_active": true, "kinetic_energy": "S 86%", "motion": "stretches Rh–S"}, {"frequency_cm-1": 340, "symmetry": "B2 (∥ b)", "relative_intensity": 3, "raman_active": true, "kinetic_energy": "S 87%", "motion": "stretches Rh–S"}, {"frequency_cm-1": 367, "symmetry": "A1 (∥ c)", "relative_intensity": 0, "raman_active": true, "kinetic_energy": "S 88%", "motion": "stretches As–S"}, {"frequency_cm-1": 385, "symmetry": "A2", "relative_intensity": null, "raman_active": true, "kinetic_energy": "S 86%", "motion": "stretches As–S"}, {"frequency_cm-1": 385, "symmetry": "B2 (∥ b)", "relative_intensity": 0, "raman_active": true, "kinetic_energy": "S 86%", "motion": "stretches As–S"}, {"frequency_cm-1": 386, "symmetry": "B1 (∥ a)", "relative_intensity": 0, "raman_active": true, "kinetic_energy": "S 88%", "motion": "stretches As–S"}]}, "structure": {"cell": {"a": 5.808, "b": 5.818, "c": 5.8}, "sites": [["Rh", "4a", 0.0001, 0.2469, 0], ["As", "4a", 0.1145, 0.6339, 0.1146], ["S", "4a", 0.1133, 0.1366, 0.3875]], "relaxed_in": "r²SCAN", "starting_structure": "a calculated one from the Open Quantum Materials Database"}, "ground_state": {"method": "r²SCAN", "program": "dft", "energy_above_hull_meV_per_atom": 0, "magnetic_order": "none"}, "notes_on_the_results": {"notes": ["The second strongest line, at 294 cm⁻¹, is 91% as strong as the strongest, so a small error could make them change places.", "The Born charges, as means over directions and each element's atoms, are −2.82 for Rh, 2.90 for As and −0.08 for S. A line's dipole needn't follow from the mean Born charges, since their principal values run from −3.93 to −2.19 for Rh and from −0.40 to 0.50 for S."]}, "run_times": {"this_property": ["r²SCAN DFPT Γ-point phonons, permittivity and Born charges with their ground state (12 atoms, 96 k-points, further k-points of its own for the field's response): 69 s on 16 vCPUs (AMD EPYC)."]}}